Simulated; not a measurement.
{"formula": "GdRh2Si2", "space_group": "I4/mmm", "property": "magnetic moments under pressure", "method": {"name": "r²SCAN, from cells of slightly less and more volume with the shape and atoms relaxed, at 0 K", "program": "dft", "known_error": "In our tests of r²SCAN on three strongly magnetic metals, the net moment's fall with pressure was within 12% of the measured one in two of them, but three times too small in YFe₂, and in 29 crystals whose d ln m/d ln V was 1 or more, another meta-GGA found no magnetic order in half, and typically differed by a factor of two in the rest."}, "notes": ["The remaining notes are on the crystal's structure and ground state.", "r²SCAN can choose the wrong magnetic order in a metal."], "structure": {"cell": {"a": 4.049, "c": 10.022}, "sites": [["Gd", "2a", 0, 0, 0], ["Rh", "4d", 0, 0.5, 0.25], ["Si", "4e", 0, 0, 0.3765]], "relaxed_in": "r²SCAN", "starting_structure": "a calculated one from the Materials Project"}, "values": {"log_moment_slope_with_log_volume": -0.01, "hydrostatic_bulk_modulus_GPa": 161}, "ground_state": {"method": "r²SCAN", "program": "dft", "energy_above_hull_meV_per_atom": 0, "magnetic_order": "antiferromagnetic"}, "notes_on_the_results": {"notes": ["With 2% less and more volume (steps of 0.02 in ln V), and the shape and atoms relaxed, in the same magnetic order, the pressure changes by +3.38 and −3.07 GPa, which is a bulk modulus of 161 GPa. Each 1% of volume changes a by 0.31% and c by 0.38%.", "The integral of the spin density's size, which is 1.53 μB per atom, changes by +0.01% when squeezed and by −0.02% when stretched, so d ln m/d ln V is −0.01."]}, "run_times": {"this_property": ["r²SCAN relaxation in a fixed cell, 5 runs (10 atoms, 576 k-points, spin-polarised): from 17 s (1 step) to 25 s (3 steps) on 16 vCPUs (AMD EPYC), summing to 1.7 min."]}}